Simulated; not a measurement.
{"formula": "Ba3BiRuIrO9", "space_group": "Cc", "property": "surface energy and band edges", "of": {"face": "(0 1 0)", "termination": "half a plane of Ba2Bi2O2, with 4 O at 0.93 Å beneath it as cut"}, "method": {"name": "r²SCAN on a slab", "program": "dft", "known_error": "Magnets with a gap are untested, and on ten faces of other crystals ionisation energies were on average 0.8 eV too low in r²SCAN and 0.4 eV off in HSE06, and up to 1.7 and 1.1 too low."}, "notes": ["The slab was started in the crystal's magnetic order, and no other was tried at the face.", "The moments are sizes, for each element's outermost atoms, however deep those lie. Each is within a sphere whose radius is about 0.4 of its atom's shortest bond, so a change in that bond at the face changes the value by that alone.", "The cut leaves half of one plane on each side, and a face that ends in a whole plane can have very different values.", "The cut breaks 22.8 Ba–O (2.86 to 3.08 Å) and 6.8 Bi–O (2.22 to 2.36 Å) bonds per nm², for the two new faces together.", "The slab's atoms weren't shaken in DFT, so any distortion that orders the orbitals at the face may have been missed. In our tests with a U on six faces whose ions have a choice of orbitals, shaking lowered two surface energies, by 12 and 23%.", "The slab is bare and stoichiometric. A learned potential (PET-OMat) chose its cut and starting positions, from which r²SCAN relaxed it, with its middle held. A reconstruction may have been missed.", "The remaining notes are on the crystal's structure and ground state.", "The magnetic orders were compared without spin–orbit coupling, which is strong on Ru, and can change which is lowest.", "r²SCAN can choose the wrong magnetic order, or give one to a crystal that really has none."], "caution": "The crystal's structure or ground state is in some doubt; see the notes after the results.", "values": {"surface_energy_J_per_m2": 0.66, "ionisation_energy_eV": 3.11, "electron_affinity_eV": 2.71, "gap_at_face_eV": 0.39, "tensile_surface_stress_averaged_over_directions_N_per_m": 1.2, "outer_atoms_move_out_from_slab_middle_A": {"O": -0.1, "Bi": -0.09, "Ba": -0.33}, "moment_within_spheres_of_topmost_atoms_μB": {"Ru": 1.36}, "their_moment_within_spheres_in_the_crystal_μB": {"Ru": 1.16}}, "structure": {"cell": {"a": 5.957, "b": 10.276, "c": 14.764, "beta": 91.84}, "sites": [["Ba", "4a", 0, 0.0054, 0], ["Ba", "4a", 0.0025, 0.3323, 0.3447], ["Ba", "4a", 0.4892, 0.1651, 0.1525], ["Bi", "4a", 0.4943, 0.4992, 0.2481], ["Ru", "4a", 0.0117, 0.3349, 0.9165], ["Ir", "4a", 0.4823, 0.1657, 0.5851], ["O", "4a", 0.0329, 0.1764, 0.8482], ["O", "4a", 0.1915, 0.4062, 0.1798], ["O", "4a", 0.2254, 0.0921, 0.6513], ["O", "4a", 0.2325, 0.2607, 0.0105], ["O", "4a", 0.2635, 0.2401, 0.4894], ["O", "4a", 0.2613, 0.4087, 0.8544], ["O", "4a", 0.3032, 0.0908, 0.3295], ["O", "4a", 0.4608, 0.3273, 0.6594], ["O", "4a", 0.4993, 0.0081, 0.4999]], "relaxed_in": "r²SCAN", "starting_structure": "a calculated one from the Materials Project", "slab": {"atoms": 240, "thickness_A": 20.6, "surface_cell": {"a": 11.91, "b": 15.74, "gamma": 69.6}}}, "ground_state": {"method": "r²SCAN", "program": "dft", "energy_above_hull_meV_per_atom": 11, "magnetic_order": "antiferromagnetic"}, "notes_on_the_results": {"notes": ["HSE06 wasn't run on this slab, and so gives no band edges, but it gives the crystal a gap of 1.51 eV.", "The values leave out spin–orbit coupling, which takes the crystal's gap from 0.39 to 0.36 eV, and can move both band edges.", "The remaining notes are on the crystal's structure and ground state.", "The ground state's band edges weren't searched for again with spin–orbit coupling, so its gap with that may be too wide.", "Without a U, the gap in r²SCAN of a compound with moments on an open d shell can be several times too narrow."]}, "run_times": {"this_property": ["The learned potential PET-OMat, first guess at the structure, which DFT may not use (60 atoms): 14 s on 4 vCPUs (Intel Xeon).", "The learned potential PET-OMat, screening and relaxations of candidate slabs, 5 runs: from 16 s (at most 96 atoms) to 11 min (at most 200 atoms, 11 faces) on 16 vCPUs, summing to 19 min.", "r²SCAN relaxation in a fixed cell, 10 runs (spin-polarised, cell with vacuum): from 2.5 min (60 atoms, 12 k-points, 9 steps) to 18 min (180 atoms, 4 k-points, 10 steps) on 16 vCPUs, summing to 79 min.", "r²SCAN relaxation in a fixed cell, 6 runs (spin-polarised, cell with vacuum): from 7.7 min (120 atoms, 12 k-points, 7 steps) to 35 min (120 atoms, 28 k-points, 10 steps) on 32 vCPUs, summing to 1.7 h.", "r²SCAN single point, 20 runs (spin-polarised): from 51 s (60 atoms, 8 k-points, cell with vacuum) to 31 min (240 atoms, 6 k-points, cell with vacuum) on 16 vCPUs, summing to 2.6 h.", "r²SCAN single point, 10 runs (spin-polarised): from 10 min (60 atoms, 300 k-points) to 57 min (180 atoms, 20 k-points, cell with vacuum) on 32 vCPUs (Intel Xeon), summing to 5.6 h.", "r²SCAN single point with band energies, 5 runs (spin-polarised, cell with vacuum): from 12 min to 29 min (both of those: 120 atoms, 60 k-points, bands at 22 k-points) on 32 vCPUs, summing to 1.7 h.", "r²SCAN single point with band energies, 3 runs (spin-polarised): from 30 s (60 atoms, 12 k-points, bands at 1 k-point) to 23 min (180 atoms, 6 k-points, bands at 14 k-points, cell with vacuum) on 16 vCPUs, summing to 24 min.", "HSE06 single point with band energies (60 atoms, 6 k-points, bands at 4 k-points, spin-polarised): 4.9 min on 32 vCPUs (Intel Xeon).", "HSE06 single point, 2 runs (spin-polarised, cell with vacuum): 9.9 min (60 atoms, 8 k-points) and 35 min (120 atoms, 4 k-points) on 16 vCPUs (AMD EPYC).", "HSE06 single point (120 atoms, 4 k-points, spin-polarised, cell with vacuum): 31 min on 32 vCPUs (Intel Xeon).", "Together these used 395 vCPU-hours.", "These runs were for 6 cuts of its faces together."]}}